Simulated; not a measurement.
{"formula": "RbLa(CO3)2", "space_group": "C2/c", "property": "Bader charges", "method": {"name": "r²SCAN, with Bader's analysis of the density", "program": "our DFT code", "known_error": "In our tests on over 100 crystals, our DFT code's and VASP's mean charges of an element differed by 0.01 e in the median, and by about 0.3 e at most, in perchlorates, where our DFT code's match a calculation with all the electrons."}, "notes": ["A Bader charge is not an oxidation state: in a salt it's usually smaller, and in an alloy it also counts how the atoms share the space.", "Our own script averages the atoms' charges, and gives any maximum of the density on a bond between two like atoms of a non-metal or metalloid to those atoms.", "The remaining notes are on the crystal's structure and ground state.", "The gap in r²SCAN is typically 20 to 30% too narrow, by our tests."], "values": {"mean_charges_e": {"Rb": 0.9, "La": 2.31, "C": 2.36, "O": -1.32}, "mean_basin_volumes_Å3": {"Rb": 25.7, "La": 18.5, "C": 3.3, "O": 16.5}}, "structure": {"cell": {"a": 8.959, "b": 9.909, "c": 7.28, "beta": 111.8}, "sites": [["Rb", "4e", 0, 0.1238, 0.25], ["La", "4e", 0, 0.6052, 0.25], ["C", "8f", 0.2317, 0.3837, 0.2625], ["O", "8f", 0.0925, 0.3858, 0.1162], ["O", "8f", 0.1735, 0.2158, 0.7142], ["O", "8f", 0.2339, 0.0162, 0.6174]], "relaxed_in": "r²SCAN", "starting_structure": "a calculated one from the Open Quantum Materials Database"}, "ground_state": {"method": "r²SCAN", "program": "our DFT code", "energy_above_hull_meV_per_atom": 0, "magnetic_order": "none"}, "run_times": {"this_property": ["Our DFT code, r²SCAN single point with Bader charges (20 atoms, 144 k-points): 18 s on 16 vCPUs (Intel Xeon)."]}}